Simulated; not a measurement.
{"formula": "Ca2ZnO3", "space_group": "Cmc2_1", "property": "Seebeck coefficient against doping and temperature", "of": {"carriers": "holes"}, "method": {"name": "Boltzmann equation at a constant relaxation time, on r²SCAN's bands with spin–orbit coupling", "program": "The DFT code and BoltzTraP2 26.3.1", "known_error": "In our only tests with gaps over 1 eV in r²SCAN, on three oxides and TiCoSb, whose gaps reach 2.2 eV, it fell short of all 14 measured coefficients, typically by a third."}, "notes": ["BoltzTraP2 interpolated the bands from 372 k-points that symmetry leaves distinct, and misses further points near the edges by about 4 meV.", "Each mass is that of one parabolic band with as many holes and the same conductivity or Seebeck coefficient.", "While one sign of carrier conducts, the coefficient depends on how the relaxation time changes with energy, and not on its length. The second set of values has scattering in proportion to the density of states, which in doped crystals missed measurements by more, nearly always falling short, and sometimes had the wrong sign.", "Doping only moves the Fermi level in the static crystal's bands, which is crude at 10²¹ per cm³. Phonon drag and polarons are left out, and whether the crystal can be so doped or so heated isn't calculated.", "The remaining notes are on the crystal's structure and ground state.", "The gap in r²SCAN is typically 20 to 30% too narrow, by our tests."], "caution": "Some of these results are doubtful; see the notes after them.", "structure": {"cell": {"a": 11.246, "b": 6.483, "c": 4.83}, "sites": [["Ca", "8b", 0.1601, 0.1772, 0], ["Zn", "4a", 0, 0.3382, 0.4701], ["O", "4a", 0, 0.3683, 0.051], ["O", "8b", 0.1536, 0.1766, 0.5095]], "relaxed_in": "r²SCAN", "starting_structure": "a calculated one from the Alexandria database"}, "values": {"net_doping_per_cm3": [1e+18, 1e+19, 1e+20, 1e+21], "seebeck_coefficient_microvolt_per_K": {"300 K": [773, 574, 376, 173], "600 K": [809, 610, 412, 210], "900 K": [831, 633, 434, 234]}, "seebeck_coefficient_with_scattering_by_density_of_states_microvolt_per_K": {"300 K": [794, 596, 398, 201], "600 K": [832, 634, 435, 233], "900 K": [845, 646, 448, 245]}, "seebeck_coefficient_by_axis_microvolt_per_K": {"a": {"300 K": [763, 566, 367, 172], "600 K": [960, 764, 567, 381], "900 K": [1011, 815, 616, 415]}, "b": {"300 K": [730, 532, 334, 138], "600 K": [803, 606, 408, 215], "900 K": [883, 685, 488, 298]}, "c": {"300 K": [774, 576, 377, 174], "600 K": [809, 610, 411, 210], "900 K": [829, 631, 432, 231]}}, "conductivity_over_relaxation_time_1e18_per_ohm_m_s": {"300 K": [0.011, 0.11, 1.1, 11], "600 K": [0.0095, 0.095, 0.95, 9.1], "900 K": [0.0085, 0.085, 0.85, 8.2]}, "conductivity_over_relaxation_time_by_axis_1e18_per_ohm_m_s": {"a": {"300 K": [4.1e-05, 0.00041, 0.0041, 0.037], "600 K": [5.9e-05, 0.00059, 0.006, 0.064], "900 K": [0.00012, 0.0012, 0.012, 0.13]}, "b": {"300 K": [0.00077, 0.0077, 0.075, 0.6], "600 K": [0.00053, 0.0053, 0.053, 0.49], "900 K": [0.00052, 0.0052, 0.052, 0.51]}, "c": {"300 K": [0.033, 0.33, 3.3, 32], "600 K": [0.028, 0.28, 2.8, 27], "900 K": [0.025, 0.25, 2.5, 24]}}, "fermi_level_below_the_valence_band_top_eV": {"300 K": [-0.19, -0.13, -0.07, 0.0], "600 K": [-0.4, -0.28, -0.16, -0.03], "900 K": [-0.63, -0.45, -0.27, -0.08]}, "conductivity_mass_in_electron_masses": {"300 K": [2.5, 2.5, 2.5, 2.6], "600 K": [3.0, 3.0, 3.0, 3.1], "900 K": [3.3, 3.3, 3.3, 3.4]}, "seebeck_mass_in_electron_masses": {"300 K": [8.7, 8.7, 8.6, 7.6], "600 K": [5.7, 5.7, 5.7, 5.2], "900 K": [4.6, 4.6, 4.5, 4.3]}, "highest_power_factor_over_relaxation_time_1e10_W_per_m_K2_s": {"300 K": 32, "600 K": 40, "900 K": 45}, "doping_at_that_power_factor_per_cm3": {"300 K": 9e+20, "600 K": 1e+21, "900 K": 1e+21}, "seebeck_coefficient_at_that_power_factor_microvolt_per_K": {"300 K": 187, "600 K": 210, "900 K": 234}, "gap_of_these_bands_eV": 2.97}, "ground_state": {"method": "r²SCAN", "program": "dft", "energy_above_hull_meV_per_atom": 100, "magnetic_order": "none"}, "notes_on_the_results": {"notes": ["The bands have a gap of 2.97 eV, against a gap of 2.97 eV without spin–orbit coupling.", "Within 0.3 eV of their top, the valence bands have maxima at a point near k = (0.5, 0.5, 0.38) (2 valleys), at a point near k = (0.25, 0.17, 0.5) (2 valleys, in one spin–orbit branch, 0.13 eV lower), at the zone-boundary point k = (0, 0, 0.5) (one valley, in one spin–orbit branch, 0.14 eV lower) and at Γ (one valley, 0.18 eV lower). Here k is in the reciprocal axes of the conventional cell. Valleys with a barrier of under 15 meV between them count as one. Where the coupling parts the spins, a valley that is named for a point may lie beside it.", "The values without an axis are for grains of all orientations side by side. It can conduct under 5% as well along a and along b as it does at best, so the coefficient there is of little use.", "The highest power factor is sought among the dopings of 10¹⁷ to 10²¹ per cm³ that give the coefficient the carriers' own sign, and leave the Fermi level within 0.5 eV of the gap. At 600 and 900 K it is still rising at one of those limits."]}, "run_times": {"this_property": ["r²SCAN+SOC single point with band energies, 4 runs (12 atoms, 48 k-points): from 20 s (bands at 52 k-points) to 44 s (bands at 206 k-points) on 16 vCPUs (AMD EPYC), summing to 2.0 min.", "BoltzTraP2, band interpolation and Boltzmann transport (12 atoms, 20 bands, 372 irreducible k-points): 25 s on 4 vCPUs (AMD EPYC).", "BoltzTraP2, band interpolation and search for valleys (12 atoms, 20 bands, 372 irreducible k-points): 15 s on 4 vCPUs (AMD EPYC).", "Together these used 35 vCPU-minutes."]}}